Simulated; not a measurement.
{"subject": "4H-SiC with Tl on 6.25% of the C sites (3.0×10²¹ cm⁻³)", "series": ["Dopants on 6.25% of the C sites of 4H-SiC (3.0×10²¹ cm⁻³)", "Tl on C in 4H-SiC"], "host": {"name": "4H-SiC", "space_group": "P6_3mc", "conventional_vectors_ang": {"a": [1.539, -2.665, 0.0], "b": [-3.078, 0.0, 0.0], "c": [0.0, 0.0, -10.077]}, "about": "Its lattice was relaxed beforehand in our DFT code, with r²SCAN.", "conduction_edge_at": "M", "valence_edge_at": "Γ"}, "cell": {"about": "One neutral dopant in a periodic cell with the undoped lattice, so the dopants form an ordered array, all of them substitutional, with no pairs, clusters or compensating defects. It doesn't show whether so much can be dissolved, or how much of it would be active in a real sample. In particular, one neutral dopant can't form a negative DX centre by taking another's electron.", "formula": "Si16C15Tl", "nearest_dopants_apart_ang": 6.2, "vectors_ang": [[6.156, 0.0, 0.0], [-3.078, 5.331, 0.0], [0.0, 0.0, 10.077]]}, "structure": {"method": "r²SCAN in VASP 6.6.1 (our patched build), on a k-mesh of 4×4×4, shifted off Γ, with our own optimiser. PBEsol first relaxed 12 starts with no symmetry in a cell of 72 atoms: the dopant on each of the 2 distinct sites, and on the best one or two, with its neighbours moved out or in, with a bond broken in either of two ways, and shaken. r²SCAN then relaxed the lowest few there, each with the symmetry that it nearly had, and the best once more with no symmetry and a bond stretched. The lowest, and up to three others that might be lower at this concentration, were then relaxed in this cell. A form with less symmetry is taken only if it's lower by about 0.03 eV. In r²SCAN, a dopant whose valence differs from the replaced atom's began with a moment, and unless one is given lost it, or was lower without it. A hybrid's own relaxation, which wasn't run, might trap a carrier that this leaves free. On a k-mesh of 6×6×6, shifted off Γ, the best form's forces were large, so it was relaxed again there. The other forms' energies are from before that, on the first mesh.", "site": "C 2b, beside 4 Si (hexagonal)", "point_group": "3m", "keeps_the_site's_symmetry": true, "dopant's_move_ang": 0.02, "bonds_ang": ["Si 2.302", "Si 2.380", "Si 2.380", "Si 2.380"], "the_replaced_atom's_bonds_ang": ["Si 1.883", "Si 1.883", "Si 1.883", "Si 1.895"], "atoms_near_the_dopant_ang": ["Tl 0.000 0.000 0.000", "Si 0.000 0.000 -2.302", "Si 1.911 1.103 0.892", "Si -1.911 1.103 0.892", "Si 0.000 -2.206 0.892"], "other_forms": [{"energy_over_it_eV": 0.19, "site": "C 2a, beside 4 Si (quasi-cubic)", "point_group": "3m", "keeps_the_site's_symmetry": true, "dopant's_move_ang": 0.02, "bonds_ang": ["Si 2.286", "Si 2.384", "Si 2.384", "Si 2.384"]}], "notes": ["The dopant's neighbours lie only 2.33 Å from the next dopant's, so this structure and its levels may be peculiar to this array.", "Another site or form lies close, and the other methods might prefer it."]}, "lattice_strain": {"method": "r²SCAN in VASP 6.6.1 (our patched build): the doped cell's stress, less the undoped cell's and corrected for the plane waves' cutoff and the forces left on its atoms, over the host's stiffness. This is the strain that would free the cell, to first order, averaged over the dopant's orientations. It includes the free carriers' own effect. The bands below are at the undoped lattice, and the gap's further change is the undoped host's under this strain, in r²SCAN.", "known_error": "Against measured lattices, for 17 dopants in Si, Ge, diamond, GaAs, GaSb and two oxides, the median error in the strain over the dopants' density was 0.25 Å³, or 9%, with every sign right, which passed our check. In those oxides, Nb's in SrTiO₃ was 1% too large, and Sn's in In₂O₃ 37% too small. It has no layered host.", "mean_linear_strain_percent": 2.246, "by_axis_percent": {"across c": 1.572, "along c": 3.593}, "linear_strain_over_the_dopants'_density_ang3": 7.43, "gap's_further_change_eV": -0.157}, "bands": {"method": "Each method is a self-consistent run in VASP 6.6.1 (our patched build) on the structure above, with a Gaussian smearing of 0.08 eV and no spin–orbit coupling. Our own script unfolds its orbitals by projecting them on the host's Bloch states. A doped cell's band edge is where most of the weight of the host's edge state has gone, so the dopant's own states may lie in the gap beyond it. Where the dopant splits degenerate states, an edge or valley is the mean of those that fold onto one k-point of the cell. Changes are from the same cell with no dopant, and an edge's own shift is against the mean potential at the cores of the host's atoms beyond the dopant's neighbours. A share on an atom is that of the weight within all the atoms' spheres. Carriers count as free where over half of their orbital (or 35%, if that gives a whole number of them) lies on the host's few states nearest the edge, or nearly all on its nearest dozen, and the edge itself holds some. Two filled orbitals that share one such state evenly count as one. The plane waves reach 430 eV, with the PAW files C_GW, Si_GW and Tl_d_GW. Levels are from the doped cell's valence edge, and their ranges are over the k-points that were run. The dopant's own are the states with over a quarter of their weight on it, within the energies that were looked at. For these levels, an edge that isn't well defined is taken as the undoped cell's, aligned by the potential at the cores, or, in a cell with no free carriers or partly filled band, as its lowest empty level, if that is higher.", "known_error": "Which of a dopant's carriers are bound, and its own levels, weren't checked against measurements, and one dopant in a cell can't be a mixture of charge states. Mo on 6.25% of In₂O₃'s In sites has no free electrons here in HSE06, though measured Mo-doped films have 2 to 5×10²⁰ cm⁻³. In our tests on F in ZnO and Al in Si, a cutoff of 620 eV with finer grids moved the meta-GGAs' change of gap, Fermi level and mass by at most 1%. For Al in 54 atoms of Si, a finer k-mesh moved HSE06's by 3%, 1% and under 1%. The array's shape matters. For 147 dopants in two shapes of cell, scaled to one concentration, r²SCAN's change of gap differed by a median of 0.012 eV (28% of it), and for one in ten by over 0.04 eV, or more than its own size.", "HSE06, a screened hybrid": {"k_mesh": "3×3×3, through Γ", "spin": "It was run without spin.", "outcome": "It gives no free carriers to the host's bands. The Fermi level lies in a partly filled band of the dopant's own making.", "undoped_gap_eV": 3.137, "conduction_edge": {"note": "It isn't well defined, since the dopant spreads its weight over levels that lie well apart.", "split_between": [{"shift_eV": -3.211, "weight_percent": 10}, {"shift_eV": 0.012, "weight_percent": 13}, {"shift_eV": 0.277, "weight_percent": 33}, {"shift_eV": 0.416, "weight_percent": 25}]}, "valence_edge": {"shift_eV": -0.324, "weight_kept_percent": 72, "on_the_dopant_percent": 0.3, "split_between": [{"shift_eV": -0.324, "weight_percent": 72}, {"shift_eV": 4.403, "weight_percent": 10}]}, "valence_band_at_the_level_that_one_hole_for_each_dopant_would_reach": {"slope_over_the_undoped_band's": 0.73, "at_each_pair_of_k_points": [0.86, 0.59, 0.83, 0.68], "with_only_the_seven_nearest_put_down_to_the_array": 0.72, "with_the_array's_own_slowing": 0.58, "weight_kept_percent": 64, "on_the_dopant_percent": 0.3, "on_the_replaced_atom_when_undoped_percent": 4.6}, "impurity_bands_in_the_gap": [{"range_at_its_few_k_points_eV": [-0.02, 0.63], "on_the_dopant_percent": 15, "on_its_neighbours_percent": 31, "can_hold_electrons": 2}, {"range_at_its_few_k_points_eV": [1.52, 2.24], "on_the_dopant_percent": 32, "on_its_neighbours_percent": 25, "can_hold_electrons": 2}, {"range_at_its_few_k_points_eV": [2.5, 3.62], "on_the_dopant_percent": 32, "on_its_neighbours_percent": 26, "can_hold_electrons": 2}], "dopant's_own_levels": [{"shell": "p", "range_at_its_few_k_points_eV": [1.87, 2.03], "on_the_dopant_percent": 32}], "energies_looked_at_eV": [-1.2, 7.0], "notes": ["Its k-mesh is too coarse to give a wide band's mean level or filling, and may part one such band into several entries."]}, "r²SCAN, a meta-GGA": {"k_mesh": "6×6×6, shifted off Γ", "spin": "It was started with a moment, and lost it.", "outcome": "It gives no free carriers to the host's bands. The Fermi level lies in a partly filled band of the dopant's own making.", "undoped_gap_eV": 2.605, "conduction_edge": {"note": "It isn't well defined, since the dopant spreads its weight over levels that lie well apart.", "split_between": [{"shift_eV": -2.759, "weight_percent": 10}, {"shift_eV": 0.014, "weight_percent": 13}, {"shift_eV": 0.284, "weight_percent": 35}, {"shift_eV": 0.426, "weight_percent": 23}]}, "valence_edge": {"shift_eV": -0.309, "weight_kept_percent": 71, "on_the_dopant_percent": 0.3, "split_between": [{"shift_eV": -0.309, "weight_percent": 71}, {"shift_eV": 3.768, "weight_percent": 11}]}, "valence_band_at_the_level_that_one_hole_for_each_dopant_would_reach": {"slope_over_the_undoped_band's": 0.73, "at_each_pair_of_k_points": [0.86, 0.58, 0.83, 0.68], "with_only_the_seven_nearest_put_down_to_the_array": 0.71, "with_the_array's_own_slowing": 0.57, "weight_kept_percent": 63, "on_the_dopant_percent": 0.3, "on_the_replaced_atom_when_undoped_percent": 4.6}, "impurity_bands_in_the_gap": [{"mean_eV": 0.31, "range_eV": [-0.13, 0.62], "filled_percent": 100, "on_the_dopant_percent": 16, "on_its_neighbours_percent": 30, "can_hold_electrons": 2}, {"mean_eV": 1.75, "range_eV": [1.36, 2.03], "filled_percent": 100, "on_the_dopant_percent": 31, "on_its_neighbours_percent": 25, "can_hold_electrons": 2}, {"mean_eV": 2.54, "range_eV": [2.07, 3.24], "filled_percent": 50, "on_the_dopant_percent": 29, "on_its_neighbours_percent": 25, "can_hold_electrons": 2}], "dopant's_own_levels": [{"shell": "p", "lies": "in the gap", "mean_eV": 2.03, "range_eV": [1.39, 2.68], "filled_percent": 80, "on_the_dopant_percent": 32}, {"shell": "p", "lies": "in the conduction band", "mean_eV": 3.22, "range_eV": [2.97, 3.65], "filled_percent": 0, "on_the_dopant_percent": 34}], "energies_looked_at_eV": [-1.1, 6.4]}, "TASK, a meta-GGA made for band gaps": {"k_mesh": "6×6×6, shifted off Γ", "spin": "It was started with a moment, and lost it.", "outcome": "It gives no free carriers to the host's bands. The Fermi level lies in a partly filled band of the dopant's own making.", "undoped_gap_eV": 2.955, "conduction_edge": {"note": "It isn't well defined, since the dopant spreads its weight over levels that lie well apart.", "split_between": [{"shift_eV": -3.104, "weight_percent": 9}, {"shift_eV": -0.059, "weight_percent": 13}, {"shift_eV": 0.32, "weight_percent": 44}, {"shift_eV": 0.523, "weight_percent": 13}]}, "valence_edge": {"shift_eV": -0.314, "weight_kept_percent": 71, "on_the_dopant_percent": 0.3, "split_between": [{"shift_eV": -0.314, "weight_percent": 71}, {"shift_eV": 4.083, "weight_percent": 11}]}, "valence_band_at_the_level_that_one_hole_for_each_dopant_would_reach": {"slope_over_the_undoped_band's": 0.73, "at_each_pair_of_k_points": [0.86, 0.58, 0.83, 0.68], "with_only_the_seven_nearest_put_down_to_the_array": 0.71, "with_the_array's_own_slowing": 0.57, "weight_kept_percent": 63, "on_the_dopant_percent": 0.3, "on_the_replaced_atom_when_undoped_percent": 4.6}, "impurity_bands_in_the_gap": [{"mean_eV": 0.34, "range_eV": [-0.09, 0.65], "filled_percent": 100, "on_the_dopant_percent": 16, "on_its_neighbours_percent": 29, "can_hold_electrons": 2}, {"mean_eV": 1.87, "range_eV": [1.47, 2.17], "filled_percent": 100, "on_the_dopant_percent": 32, "on_its_neighbours_percent": 24, "can_hold_electrons": 2}, {"mean_eV": 2.75, "range_eV": [2.25, 3.5], "filled_percent": 50, "on_the_dopant_percent": 31, "on_its_neighbours_percent": 25, "can_hold_electrons": 2}], "dopant's_own_levels": [{"shell": "p", "lies": "in the gap", "mean_eV": 2.18, "range_eV": [1.5, 2.89], "filled_percent": 81, "on_the_dopant_percent": 33}, {"shell": "p", "lies": "in the conduction band", "mean_eV": 3.48, "range_eV": [2.95, 3.94], "filled_percent": 0, "on_the_dopant_percent": 35}], "energies_looked_at_eV": [-1.2, 6.8]}, "LAK, a meta-GGA made for gaps and bonding": {"k_mesh": "6×6×6, shifted off Γ", "spin": "It was started with a moment, and lost it.", "outcome": "It gives no free carriers to the host's bands. The Fermi level lies in a partly filled band of the dopant's own making.", "undoped_gap_eV": 3.008, "conduction_edge": {"note": "It isn't well defined, since the dopant spreads its weight over levels that lie well apart.", "split_between": [{"shift_eV": -3.115, "weight_percent": 10}, {"shift_eV": -0.142, "weight_percent": 13}, {"shift_eV": 0.256, "weight_percent": 36}, {"shift_eV": 0.43, "weight_percent": 20}]}, "valence_edge": {"shift_eV": -0.304, "weight_kept_percent": 71, "on_the_dopant_percent": 0.3, "split_between": [{"shift_eV": -0.304, "weight_percent": 71}, {"shift_eV": 3.961, "weight_percent": 11}]}, "valence_band_at_the_level_that_one_hole_for_each_dopant_would_reach": {"slope_over_the_undoped_band's": 0.73, "at_each_pair_of_k_points": [0.86, 0.58, 0.83, 0.68], "with_only_the_seven_nearest_put_down_to_the_array": 0.71, "with_the_array's_own_slowing": 0.57, "weight_kept_percent": 63, "on_the_dopant_percent": 0.3, "on_the_replaced_atom_when_undoped_percent": 4.6}, "impurity_bands_in_the_gap": [{"mean_eV": 0.34, "range_eV": [-0.06, 0.65], "filled_percent": 100, "on_the_dopant_percent": 16, "on_its_neighbours_percent": 30, "can_hold_electrons": 2}, {"mean_eV": 1.87, "range_eV": [1.49, 2.14], "filled_percent": 100, "on_the_dopant_percent": 31, "on_its_neighbours_percent": 26, "can_hold_electrons": 2}, {"mean_eV": 2.72, "range_eV": [2.25, 3.44], "filled_percent": 55, "on_the_dopant_percent": 30, "on_its_neighbours_percent": 26, "can_hold_electrons": 2}], "dopant's_own_levels": [{"shell": "p", "lies": "in the gap", "mean_eV": 2.17, "range_eV": [1.52, 2.85], "filled_percent": 84, "on_the_dopant_percent": 32}, {"shell": "p", "lies": "in the conduction band", "mean_eV": 3.42, "range_eV": [2.91, 3.86], "filled_percent": 0, "on_the_dopant_percent": 34}], "energies_looked_at_eV": [-1.1, 6.8]}, "agreement": "The methods agree on the number of free carriers."}, "run_times": ["PBEsol relaxation of a doped cell in VASP, 12 runs (72 atoms): 215 to 493 s each on 8 vCPUs (AMD EPYC).", "r²SCAN relaxation of a doped cell in VASP, 3 runs (72 atoms): 633 to 1,753 s each on 32 vCPUs (AMD EPYC, Intel Xeon).", "r²SCAN relaxation of a doped cell in VASP, 4 runs (32 atoms): 149 to 595 s each on 16 vCPUs (AMD EPYC, Intel Xeon).", "r²SCAN bands of the doped cell in VASP, 2 runs (32 atoms): 375 to 669 s each on 16 vCPUs (AMD EPYC).", "r²SCAN stress of the doped cell in VASP, 2 runs (32 atoms): 551 to 791 s each on 16 vCPUs (AMD EPYC).", "r²SCAN stress of the undoped cell in VASP (32 atoms): 356 s on 8 vCPUs (AMD EPYC).", "r²SCAN bands of the undoped cell in VASP (32 atoms): 273 s on 16 vCPUs (AMD EPYC).", "TASK bands of the doped cell in VASP (32 atoms): 414 s on 16 vCPUs (Intel Xeon).", "TASK bands of the undoped cell in VASP (32 atoms): 195 s on 16 vCPUs (AMD EPYC).", "LAK bands of the doped cell in VASP (32 atoms): 429 s on 16 vCPUs (Intel Xeon).", "LAK bands of the undoped cell in VASP (32 atoms): 272 s on 16 vCPUs (AMD EPYC).", "HSE06 bands of the doped cell in VASP (32 atoms): 1,694 s on 32 vCPUs (Intel Xeon).", "HSE06 bands of the undoped cell in VASP (32 atoms): 653 s on 32 vCPUs (AMD EPYC)."]}